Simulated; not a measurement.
{"formula": "GeS", "space_group": "Pnma", "property": "a calculation that gave no result", "of": {"calculation": "a search for hops corrected by DFT", "settings": {"ion": "S", "by": "vacancy", "directions": 3}}, "method": {"name": "a search for hops corrected by DFT, for the crystal as relaxed in r²SCAN+rVV10", "program": "UPET 0.3.1, and the DFT code"}, "notes": ["The remaining notes are on the crystal's structure and ground state.", "The gap in r²SCAN+rVV10 is typically 20 to 30% too narrow, by our tests."], "structure": {"cell": {"a": 10.573, "b": 3.605, "c": 4.424}, "sites": [["Ge", "4c", 0.1244, 0.25, 0.1302], ["S", "4c", 0.3476, 0.25, 0.9902]], "relaxed_in": "r²SCAN+rVV10", "starting_structure": "a measured one from the Crystallography Open Database"}, "ground_state": {"method": "r²SCAN+rVV10", "program": "dft", "energy_above_hull_meV_per_atom": 20, "magnetic_order": "none"}, "notes_on_the_results": {"notes": ["No barrier is given for S by vacancies in all three directions, since DFT didn't settle the saddle in 10 steps from the learned potential's structure. The search ran in the learned potential PET-MAD, in a supercell of 64 atoms that repeats every 11.4 Å, with the crystal's lattice held. The vacancy is made by removing S²⁻, against a uniform background charge. S has covalent bonds here, so a real vacancy may take a lower charge. As the potential relaxes it in this supercell, without DFT, the vacancy is on a single site (1 atom of Ge has moved 1.0 Å). Energies are counted from the vacancy's lowest form, and the potential's values, in the same supercell, are in brackets. Those come from structures that the potential relaxed and DFT didn't. The hop calculated in r²SCAN+rVV10 is one of 3.69 Å, with its saddle at 1.21 eV (1.96). DFT's steps broke off before they had settled the saddle at 1.21 eV, so that energy is only the last step's, and is no result. The potential's own energies, on structures that it relaxed and DFT didn't, give 1.96 eV in this supercell. Taken as they stand, DFT's give a path in all three directions at 1.21 eV. That figure comes from a run that broke down, so it is no result. The path also needs 1 other kind of hop, with a lower saddle, which only the potential calculated. In the supercell the potential has 0.91 eV for the saddle that limits its own easiest path, and on the same structures, with no atom moved, a second potential, PET-OMat, has 0.76 eV."]}, "run_times": {"this_calculation": ["The learned potential PET-MAD, relaxations and nudged elastic bands for a vacancy's hops (63 atoms, at least 4 paths, minima and saddles relaxed again with 319 atoms): 3.0 min on 16 vCPUs (Intel Xeon).", "The learned potential PET-MAD, finite-difference Hessian to precondition DFT's steps, 2 runs (63 atoms): 42 to 55 s each on 4 vCPUs.", "r²SCAN+rVV10 single point, 14 runs (63 atoms, 1 k-point, charged cell): 14 to 26 s each on 4 vCPUs (AMD EPYC), summing to 4.6 min.", "Together these used 73 vCPU-minutes."]}}